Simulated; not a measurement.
{"formula": "La3Pd4Si4", "space_group": "Immm", "property": "Bader charges", "method": {"name": "r²SCAN, with Bader's analysis of the density", "program": "our DFT code", "known_error": "In our tests on over 100 crystals, our DFT code's and VASP's mean charges of an element differed by 0.01 e in the median, and by about 0.3 e at most, in perchlorates, where our DFT code's match a calculation with all the electrons."}, "notes": ["Sites are numbered by element in the order of the structure's list, and are given only where an element's atoms differ by 0.05 e or more.", "A Bader charge is not an oxidation state: in a salt it's usually smaller, and in an alloy it also counts how the atoms share the space.", "Our own script averages the atoms' charges, and gives any maximum of the density on a bond between two like atoms of a non-metal or metalloid to those atoms.", "Electrons between the atoms, as in an electride, count as an atom's unless the density has a maximum there."], "values": {"mean_charges_e": {"La": 1.59, "Pd": -0.95, "Si": -0.24}, "charges_of_unlike_sites_e": {"Pd1": -0.82, "Pd2": -1.09, "Si1": -0.62, "Si2": 0.14}, "mean_basin_volumes_Å3": {"La": 21.6, "Pd": 21.6, "Si": 18.7}}, "structure": {"cell": {"a": 4.271, "b": 4.294, "c": 24.61}, "sites": [["La", "2a", 0, 0, 0], ["La", "4j", 0.5, 0, 0.3528], ["Pd", "4i", 0, 0, 0.2485], ["Pd", "4j", 0.5, 0, 0.0987], ["Si", "4i", 0, 0, 0.4511], ["Si", "4j", 0.5, 0, 0.1988]], "relaxed_in": "r²SCAN", "starting_structure": "a calculated one from the Materials Project"}, "ground_state": {"method": "r²SCAN", "program": "our DFT code", "energy_above_hull_meV_per_atom": 0, "magnetic_order": "none"}, "run_times": {"this_property": ["Our DFT code, r²SCAN single point with Bader charges (11 atoms, 400 k-points): 27 s on 4 vCPUs (AMD EPYC)."]}}